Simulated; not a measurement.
{"formula": "Cs2In2(Te4O10)(TeO3)2", "space_group": "P-1", "property": "spin–orbit splittings at the band edges", "method": {"name": "r²SCAN with spin–orbit coupling", "program": "dft", "known_error": "In our tests on 11 semiconductors with no atom heavier than tellurium, r²SCAN's split-off energies were typically 5% under the measured ones (in Carrier and Wei, arXiv:cond-mat/0403409), while its gaps are usually too narrow, and its spin splittings have had only one test against measurement (Sakano et al., arXiv:1205.3005)."}, "notes": ["The bands, and so the gap, were made self-consistent with spin–orbit coupling, with no atom moved.", "The crystal has an inversion, which with time reversal keeps every level twofold, so no band's spins are split.", "Coordinates of k are in the reciprocal axes of the conventional cell.", "The remaining notes are on the crystal's structure and ground state.", "The gap in r²SCAN is typically 20 to 30% too narrow, by our tests."], "structure": {"cell": {"a": 5.831, "b": 7.849, "c": 11.349, "alpha": 79.27, "beta": 89.44, "gamma": 70.03}, "sites": [["Cs", "2i", 0.1743, 0.6128, 0.3385], ["In", "1a", 0, 0, 0], ["In", "1f", 0.5, 0, 0.5], ["Te", "2i", 0.0721, 0.8276, 0.6524], ["Te", "2i", 0.2191, 0.5136, 0.9206], ["Te", "2i", 0.4856, 0.0227, 0.1655], ["O", "2i", 0.1108, 0.4708, 0.1016], ["O", "2i", 0.1683, 0.222, 0.4278], ["O", "2i", 0.1724, 0.7611, 0.9194], ["O", "2i", 0.2278, 0.5778, 0.7341], ["O", "2i", 0.2413, 0.127, 0.9025], ["O", "2i", 0.2761, 0.8928, 0.1477], ["O", "2i", 0.2884, 0.8168, 0.5296], ["O", "2i", 0.4076, 0.0775, 0.6733]], "relaxed_in": "r²SCAN", "starting_structure": "a measured one from the Crystallography Open Database"}, "values": {"r²SCAN_gap_without_the_coupling_eV": 3.55, "r²SCAN_gap_with_the_coupling_eV": 3.53, "valence_top_at": "near k = (0.23, 0.54, 0.46)", "conduction_bottom_at": "near k = (0.5, 0.33, 0.33)", "valence_spin_splitting_meV": 0, "valence_spin_splitting_coefficient_α_eV_Å": 0, "conduction_spin_splitting_meV": 0, "conduction_spin_splitting_coefficient_α_eV_Å": 0}, "ground_state": {"method": "r²SCAN", "program": "dft", "energy_above_hull_meV_per_atom": 0, "magnetic_order": "none"}, "notes_on_the_results": {"notes": ["Without the coupling, neither edge is a threefold level that lies clear of the other bands, so no split-off energy is given."]}, "run_times": {"this_property": ["r²SCAN+SOC single point with band energies (26 atoms, 24 k-points, with a search for the band edges over many further k-points): 36 s on 16 vCPUs (AMD EPYC)."]}}